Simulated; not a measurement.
{"formula": "Sc4NiCu2Zn", "space_group": "R-3m", "property": "electric field gradients and quadrupole couplings", "method": {"name": "r²SCAN", "program": "our DFT code", "known_error": "In our tests on 74 crystals, 83 quadrupole couplings of various elements lay typically 10% from the measured ones, and within 25% four times in five, though small ones can be far off."}, "notes": ["The gradients are for atoms at rest. Vzz is the tensor's principal value of largest size. A coupling is the size of eQVzz/h, for the isotope's tabulated quadrupole moment Q (Stone, IAEA, INDC(NDS)-0833, 2021). A site's number counts its element's sites in the structure's order.", "The gradient at Ni is less sure than the known error says. In our repeats of gradients over 0.3 × 10²¹ V/m² that passed our other checks, our DFT code's and VASP's sizes differed by over a quarter at 17 of 48 sites of Ni and 12 of 44 of Ir, against 4% of all others."], "caution": "Some of these results are doubtful; see the notes after them.", "structure": {"cell": {"a": 4.583, "c": 22.392}, "sites": [["Sc", "6c", 0, 0, 0.1204], ["Sc", "6c", 0, 0, 0.3712], ["Ni", "3a", 0, 0, 0], ["Cu", "6c", 0, 0, 0.2461], ["Zn", "3b", 0, 0, 0.5]], "relaxed_in": "r²SCAN", "starting_structure": "a calculated one from the Alexandria database"}, "values": {"sites": {"Sc1": {"Vzz_1e21_V_per_m2": -0.24, "asymmetry": 0.0, "isotope": "45Sc", "quadrupole_coupling_size_MHz": 1.29, "highest_NQR_line_MHz": 0.276}, "Sc2": {"Vzz_1e21_V_per_m2": 0.09, "asymmetry": 0.0, "isotope": "45Sc", "quadrupole_coupling_size_MHz": 0.484, "highest_NQR_line_MHz": 0.104}, "Ni": {"Vzz_1e21_V_per_m2": 1.02, "asymmetry": 0.0, "isotope": "61Ni", "quadrupole_coupling_size_MHz": 4.01, "highest_NQR_line_MHz": 2.0}, "Cu": {"Vzz_1e21_V_per_m2": 0.08, "asymmetry": 0.0, "Vzz_axis": "along c (towards a neighbouring Sc)", "isotope": "63Cu", "quadrupole_coupling_size_MHz": 0.448, "highest_NQR_line_MHz": 0.224}, "Zn": {"Vzz_1e21_V_per_m2": -1.12, "asymmetry": 0.0, "isotope": "67Zn", "quadrupole_coupling_size_MHz": 3.3, "highest_NQR_line_MHz": 0.99}}}, "ground_state": {"method": "r²SCAN", "program": "our DFT code", "energy_above_hull_meV_per_atom": 2, "magnetic_order": "none"}, "notes_on_the_results": {"notes": ["By Löwdin's projections, Cu's d orbitals hold 9.69 electrons, and dxy + dx²−y² − (dxz + dyz)/2 − dz² is 0.00, with z along the axis of Vzz. These counts move charge from anions to cations, so they compare only between sites with like neighbours, and to about 0.03 electron. A positive imbalance makes Vzz more positive, but uneven p orbitals, which aren't counted, often outweigh it.", "At Sc1, Sc2, Ni and Zn, a coarser mesh of k-points may change the gradient by up to a quarter, or by 0.04 × 10²¹ V/m² where it is small."]}, "run_times": {"this_property": ["Our DFT code, r²SCAN single point with electric field gradients (8 atoms, 2,916 k-points): 20 s on 16 vCPUs (AMD EPYC).", "Our DFT code, r²SCAN single point with electric field gradients (8 atoms, 1,372 k-points): 31 s on 4 vCPUs (AMD EPYC).", "Our DFT code, r²SCAN single point (8 atoms, 864 k-points): 35 s on 4 vCPUs (AMD EPYC).", "Together these used 9.7 vCPU-minutes."]}}